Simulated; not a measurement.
{"formula": "SrAu2Ge", "space_group": "Cmcm", "property": "optical response and colour of a metal", "method": {"name": "r²SCAN", "program": "dft", "known_error": "In our tests on 21 metals, its reflectance near 633 nm missed the measured one by 4 percentage points in the median, but by 19 to 28 in copper, TiN and AuAl₂, and in an earlier test by 38 in VN."}, "notes": ["The spectrum is that of independent particles, without local fields or spin–orbit coupling. The free electrons' damping isn't calculated, but taken as 0.1 eV. The transitions between bands are smeared by 0.1 eV, and their lifetimes, which would smooth peaks and dips, are left out.", "A reflectance is a flat surface's at normal incidence, and the colour is that of its mirror reflection in daylight. They and ε are means over polarisations. The film is free-standing and has that mean ε, and the sunlight is AM1.5G. The sphere is far smaller than the wavelength, and a value for a range is a mean over photon energy. The dip is the lowest clear local minimum from 390 to 750 nm, and its place is only rough.", "r²SCAN puts the filled d bands of Au too high, so any transitions from them begin too low, in a true metal by some tenths of an eV.", "The lowest plasmon is taken as the first energy at which ε₁ rises through zero with an ε₂ under 2, or under 5 if that zero is sharp. The strongest peak of energy loss can lie far higher. Over 8 eV ε₁ often grazes zero, so the plasmon can be many eV wide, and another zero could have counted. Its energy hasn't been tested against measurement."], "values": {"unscreened_plasma_energy_of_free_electrons_eV": 3.56, "least_unscreened_plasma_energy_over_polarisations_eV": 2.67, "polarisation_of_plasmon_and_onset": "along c", "lowest_plasmon_eV": 12.41, "interband_onset_eV": null, "reflectance_percent": {"450 nm": 56, "550 nm": 51, "633 nm": 45, "650 nm": 45}, "permittivity_at_633_nm": {"ε1": 5.5, "ε2": 17}, "dip_in_reflectance": {"wavelength_nm": 650, "reflectance_percent": 45}, "interband_ε2": {"0.5 eV": 24, "0.75 eV": 35, "1 eV": 32, "1.25 eV": 31, "1.5 eV": 19, "2 eV": 17, "3 eV": 15, "5 eV": 4.9}, "colour_CIELAB": {"L*": 76, "a*": -2, "b*": -6, "C*": 6}, "sunlight_absorbed_by_an_opaque_piece_percent": 45, "daylight_through_a_10_nm_film_percent": 24, "width_of_hyperbolic_range_eV": 0.0, "absorption_of_a_small_sphere_in_water_um2_per_um3": {"400 to 700 nm": 14, "700 to 1350 nm": 5.9}, "mean_interband_ε2_from_800_to_2500_nm": 30}, "structure": {"cell": {"a": 4.522, "b": 10.77, "c": 7.213}, "sites": [["Sr", "4c", 0, 0.0611, 0.25], ["Au", "8f", 0, 0.3594, 0.0545], ["Ge", "4c", 0, 0.7713, 0.25]], "relaxed_in": "r²SCAN", "starting_structure": "a calculated one from the Alexandria database"}, "ground_state": {"method": "r²SCAN", "program": "dft", "energy_above_hull_meV_per_atom": 78, "magnetic_order": "none"}, "notes_on_the_results": {"notes": ["The free electrons' plasma energy is 3.56 eV (3.3 along a, 2.7 along b and 4.4 along c). The plasmon is given for light polarised along c, where the crystal conducts best. That polarisation's ε₁ first rises through zero at 1.87 eV, but with an ε₂ of 14 that is too damped to count as a plasmon. The lowest zero that is sharp, or has little loss, is the plasmon at 12.41 eV.", "Up to 8 eV, the mean ε₂ of the transitions between bands has local peaks of 36 at 1.1 eV and 19 at 2.6 eV. For light polarised along c, the ε₂ of the transitions between bands is already over 1 at 0.3 eV, the lowest energy that is looked at, so no onset is given. A clear window, in which it stays under 1 just above the plasmon, is looked for only where the plasmon lies under 5 eV.", "At 633 nm, by axis, ε is 6.5 + 10i along a, 7.8 + 26i along b and 2.4 + 14i along c. Depending on the polarisation, it reflects 36% along a, 54% along b and 46% along c, a contrast of 18 points.", "Between 0.5 and 5 eV, a small sphere of it in water absorbs with its most prominent peak at 1.82 eV, where its cross-section for each volume is 11 μm² per μm³ and ε is −1.4 + 14i for the polarisation that absorbs most. By 5 eV that cross-section has risen further, to 94. The sphere's plasmon needs ε₁ near −3.5 and a small ε₂.", "From 5.09 eV to 6.76 eV, ε₁ is negative for one polarisation and positive for another, and that is the widest of several such stretches. But to count as hyperbolic it has to be larger in size than ε₂ in both, and no such range is 0.05 eV wide. Within that stretch it comes nearest at 6.45 eV, where ε is −0.92 + 4.6i along a, 0.91 + 4.5i along b and −0.34 + 4.1i along c."]}, "run_times": {"this_property": ["r²SCAN single point with independent-particle optics (8 atoms, 320 k-points, 80-point k-mesh for the optics, 124 bands, k·p interpolation between the k-points): 79 s on 4 vCPUs (AMD EPYC)."]}}